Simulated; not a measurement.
{"material": "amorphous Y₀.₈Ta₀.₂O₁.₇ on GaN", "family": "amorphous insulators on GaN and silicon carbide", "design": {"channel": "GaN", "host": "Y", "guest": "Ta", "share": 0.2, "nitrogen": 0}, "what": "one cell of amorphous Y₀.₈Ta₀.₂O₁.₇", "formula": "Ta7Y29O61", "method": "Quenched from the melt with the learned potential PET-MAD, which also gave the vibrations, and relaxed with its cell in r²SCAN (our DFT code). The gap with vibrations is from one snapshot, so its difference from the gap at rest is noisy. A gap is at Γ. It passes over one filled level for every 20 anions, and up to as many empty ones that are spread over fewer than ten atoms. The optical permittivity is from r²SCAN in VASP.", "check_against_measurements": {"summary": "Barriers for holes were compared with 18 photoemission values from three groups, mostly of simple oxides on GaN. A change of insulator within one group's values was 0.63 eV off, against 1.03 eV for predicting no change, but among the metal oxides alone it was hardly better than predicting no change. Barriers for electrons failed the same check (1.6 eV off, no better than no change), and oxynitrides, the interface's own dipole and the other properties are unchecked.", "properties": {"barrier for holes": {"bar": "missed, with an error in a change of 0.63 eV, where 0.5 was allowed and predicting no change gives 1.03", "least_change_taken_as_resolved": "0.65 eV"}}, "failed": {"barrier for electrons": "an error in a change of 1.63 eV, against a bar of 0.50 and 1.60 for predicting no change"}}, "known_limit": "Against 12 measured cases on GaN and SiC, ten of this method's conduction edges were within about 0.8 eV, as often high as low. MgO's was about 3 eV too low, and that of an oxide of Al and Ti 1.5 eV too high. So a change in the barrier for electrons between insulators was no better than predicting none.", "caveats": ["By our own rule, a cell is partly crystallised if its cations' strongest Bragg peak is over half a perfect crystal's. Glassy ones have 0.15 to 0.4 of it, and some lie between.", "The hybrid's gaps of these glasses can miss those of real films by about 2 eV either way. Silica's is 9.9 eV against a measured 8.9 (Afanas'ev and Stesmans, 2000), and MgO's barriers on GaN are 2.3 eV for holes and 0.1 for electrons, against a measured 1.2 and 2.8 (Supardan and colleagues, 2019)."], "quench_ps": 14.1, "partly_crystallised": true, "density_g_cm3": 5.835, "optical_permittivity_zz": 3.972, "gap_ev": {"r2scan": 4.262, "hse06": 5.299, "dielectric_dependent_pbe0": 6.068, "dielectric_dependent_pbe0_with_vibrations": 5.721}, "cations": {"Ta": {"anions_around": 6.286, "median_bond_angstrom": 2.002}, "Y": {"anions_around": 6.517, "median_bond_angstrom": 2.301}}, "largest_force_left_ev_angstrom": 0.023, "structure_from_learned_potential": {"lattice_angstrom": [[11.196, 0.0, 0.0], [0.0, 11.196, 0.0], [0.0, 0.0, 11.196]], "sites_fractional": [["O", 0.6454, 0.7014, 0.4199], ["O", 0.9285, 0.8044, 0.1219], ["O", 0.7158, 0.9522, 0.1334], ["O", 0.2598, 0.2774, 0.1827], ["Ta", 0.0257, 0.444, 0.4443], ["Y", 0.3187, 0.6184, 0.8214], ["O", 0.2326, 0.2283, 0.6496], ["Y", 0.7316, 0.6143, 0.7667], ["Y", 0.2751, 0.7063, 0.3223], ["O", 0.0011, 0.0151, 0.9778], ["O", 0.0657, 0.5405, 0.6029], ["Y", 0.5583, 0.1073, 0.5379], ["O", 0.6337, 0.9561, 0.4213], ["O", 0.05, 0.2259, 0.085], ["O", 0.6939, 0.2053, 0.4257], ["Ta", 0.0102, 0.61, 0.7535], ["Y", 0.4972, 0.6169, 0.5424], ["O", 0.9592, 0.3245, 0.558], ["Y", 0.049, 0.9139, 0.2778], ["Y", 0.7597, 0.3587, 0.5349], ["O", 0.412, 0.9929, 0.6461], ["O", 0.1813, 0.8028, 0.1764], ["Y", 0.0495, 0.1953, 0.678], ["O", 0.4526, 0.9852, 0.9092], ["Y", 0.0544, 0.8868, 0.822], ["Y", 0.3421, 0.8596, 0.0435], ["Y", 0.7603, 0.0584, 0.3114], ["O", 0.244, 0.2694, 0.942], ["Ta", 0.7908, 0.4815, 0.0107], ["O", 0.6564, 0.4723, 0.9013], ["O", 0.4107, 0.4678, 0.9347], ["O", 0.4711, 0.2132, 0.1351], ["O", 0.442, 0.4383, 0.162], ["Ta", 0.7793, 0.8135, 0.0489], ["Y", 0.549, 0.8261, 0.289], ["Y", 0.5724, 0.0786, 0.0386], ["Y", 0.2645, 0.451, 0.2619], ["O", 0.8859, 0.5516, 0.4484], ["Y", 0.5888, 0.314, 0.2723], ["O", 0.8765, 0.7007, 0.6555], ["O", 0.9381, 0.5444, 0.0656], ["Y", 0.2818, 0.8631, 0.5734], ["Y", 0.061, 0.3977, 0.9745], ["Y", 0.5116, 0.8562, 0.7719], ["Y", 0.0126, 0.7147, 0.5], ["O", 0.9309, 0.0232, 0.7197], ["O", 0.6932, 0.4726, 0.1479], ["O", 0.8956, 0.8515, 0.4112], ["O", 0.6633, 0.9696, 0.6753], ["O", 0.1737, 0.06, 0.3325], ["O", 0.6531, 0.4764, 0.6496], ["O", 0.4793, 0.2424, 0.6552], ["O", 0.1558, 0.8231, 0.4257], ["O", 0.8962, 0.503, 0.8163], ["O", 0.7392, 0.661, 0.9676], ["Y", 0.8652, 0.1493, 0.059], ["Ta", 0.1328, 0.1216, 0.9679], ["O", 0.406, 0.7906, 0.4354], ["O", 0.2102, 0.7784, 0.9216], ["Y", 0.3448, 0.1082, 0.2534], ["O", 0.1832, 0.512, 0.0957], ["O", 0.4614, 0.9683, 0.1795], ["O", 0.1724, 0.3458, 0.4142], ["O", 0.7049, 0.185, 0.1735], ["O", 0.3985, 0.4875, 0.6755], ["O", 0.4183, 0.7141, 0.1783], ["O", 0.4404, 0.2128, 0.4003], ["O", 0.9516, 0.3658, 0.3161], ["O", 0.7636, 0.8927, 0.8974], ["O", 0.6195, 0.7305, 0.6654], ["O", 0.4623, 0.7233, 0.9219], ["O", 0.3786, 0.7377, 0.6785], ["O", 0.033, 0.2372, 0.8563], ["O", 0.9754, 0.7238, 0.8812], ["O", 0.6747, 0.7241, 0.1697], ["O", 0.1152, 0.5776, 0.3631], ["Y", 0.3413, 0.3437, 0.5389], ["Y", 0.7381, 0.8252, 0.5375], ["O", 0.9381, 0.079, 0.2442], ["O", 0.4762, 0.2406, 0.9148], ["O", 0.2436, 0.0447, 0.0682], ["Y", 0.3599, 0.1336, 0.7782], ["O", 0.7462, 0.1956, 0.6751], ["Y", 0.5316, 0.385, 0.78], ["Y", 0.0851, 0.6826, 0.0495], ["Y", 0.0772, 0.2174, 0.2771], ["Ta", 0.7725, 0.0604, 0.7669], ["O", 0.6527, 0.4491, 0.3943], ["O", 0.1362, 0.5407, 0.8471], ["O", 0.7286, 0.1251, 0.9153], ["O", 0.858, 0.3329, 0.9961], ["Ta", 0.3798, 0.3252, 0.0353], ["O", 0.3679, 0.5253, 0.4161], ["O", 0.1808, 0.0451, 0.8146], ["Y", 0.53, 0.5975, 0.06], ["Y", 0.7537, 0.5852, 0.3086], ["O", 0.1115, 0.7713, 0.672]]}, "structure_after_r2scan": {"lattice_angstrom": [[11.27, 0.691, 0.223], [0.691, 11.14, 0.115], [0.223, 0.115, 10.974]], "sites_fractional": [["O", 0.6323, 0.6902, 0.3966], ["O", 0.9545, 0.8122, 0.1346], ["O", 0.7182, 0.9288, 0.1201], ["O", 0.2459, 0.2702, 0.2052], ["Ta", 0.0045, 0.4575, 0.4726], ["Y", 0.3009, 0.6454, 0.7869], ["O", 0.2278, 0.237, 0.6629], ["Y", 0.7391, 0.5836, 0.7475], ["Y", 0.3241, 0.7175, 0.3253], ["O", 0.003, 0.0236, 0.9974], ["O", 0.0607, 0.5359, 0.6165], ["Y", 0.5695, 0.1005, 0.5367], ["O", 0.6446, 0.944, 0.4052], ["O", 0.0386, 0.2365, 0.1001], ["O", 0.6918, 0.1888, 0.4012], ["Ta", 0.0083, 0.6268, 0.7694], ["Y", 0.5277, 0.5728, 0.5308], ["O", 0.9445, 0.3344, 0.5881], ["Y", 0.0686, 0.9127, 0.2751], ["Y", 0.7622, 0.3185, 0.5192], ["O", 0.4199, 0.0068, 0.6333], ["O", 0.2046, 0.7705, 0.1821], ["Y", 0.0512, 0.1954, 0.6934], ["O", 0.4563, 0.9789, 0.8959], ["Y", 0.0521, 0.8964, 0.8422], ["Y", 0.3518, 0.8593, 0.0324], ["Y", 0.7749, 0.0358, 0.2943], ["O", 0.2332, 0.2556, 0.9518], ["Ta", 0.7797, 0.5268, 0.0244], ["O", 0.6485, 0.4928, 0.9048], ["O", 0.3922, 0.4629, 0.933], ["O", 0.4586, 0.2119, 0.1409], ["O", 0.4194, 0.4369, 0.169], ["Ta", 0.8221, 0.8019, 0.0361], ["Y", 0.5805, 0.8306, 0.2513], ["Y", 0.5712, 0.0809, 0.0249], ["Y", 0.2433, 0.4515, 0.2849], ["O", 0.8689, 0.5916, 0.471], ["Y", 0.5761, 0.3083, 0.2673], ["O", 0.877, 0.7131, 0.6725], ["O", 0.9337, 0.5556, 0.0825], ["Y", 0.2872, 0.9256, 0.5285], ["Y", 0.0468, 0.4013, 0.973], ["Y", 0.502, 0.8462, 0.7442], ["Y", 0.0283, 0.7243, 0.5068], ["O", 0.9452, 0.03, 0.7107], ["O", 0.668, 0.4821, 0.1491], ["O", 0.9071, 0.8613, 0.4094], ["O", 0.6759, 0.9424, 0.6738], ["O", 0.1808, 0.0629, 0.3776], ["O", 0.6598, 0.4467, 0.6478], ["O", 0.4759, 0.243, 0.6618], ["O", 0.1704, 0.8149, 0.4306], ["O", 0.9081, 0.512, 0.8373], ["O", 0.7457, 0.686, 0.9316], ["Y", 0.8559, 0.1789, 0.0312], ["Ta", 0.1307, 0.1196, 0.9906], ["O", 0.3998, 0.8815, 0.3731], ["O", 0.2045, 0.7848, 0.9304], ["Y", 0.3523, 0.0952, 0.2685], ["O", 0.1938, 0.4742, 0.0915], ["O", 0.4691, 0.9701, 0.1487], ["O", 0.151, 0.3486, 0.4313], ["O", 0.6988, 0.1737, 0.1527], ["O", 0.4044, 0.4906, 0.6729], ["O", 0.4523, 0.7215, 0.1634], ["O", 0.4365, 0.218, 0.4056], ["O", 0.911, 0.3791, 0.3555], ["O", 0.8155, 0.9146, 0.8902], ["O", 0.6184, 0.704, 0.6443], ["O", 0.4438, 0.7159, 0.8947], ["O", 0.365, 0.7658, 0.6399], ["O", 0.0126, 0.2352, 0.8742], ["O", 0.9714, 0.7343, 0.9131], ["O", 0.7404, 0.6952, 0.1556], ["O", 0.0878, 0.5744, 0.3674], ["Y", 0.336, 0.3456, 0.5528], ["Y", 0.7407, 0.7959, 0.5169], ["O", 0.9499, 0.0835, 0.259], ["O", 0.4622, 0.2383, 0.9191], ["O", 0.2239, 0.0283, 0.1079], ["Y", 0.3591, 0.1374, 0.7868], ["O", 0.7293, 0.1652, 0.6431], ["Y", 0.5329, 0.3751, 0.7896], ["Y", 0.1045, 0.6688, 0.0593], ["Y", 0.0677, 0.2203, 0.2961], ["Ta", 0.7789, 0.0368, 0.7566], ["O", 0.639, 0.4392, 0.4014], ["O", 0.1402, 0.5494, 0.8609], ["O", 0.7227, 0.1401, 0.8879], ["O", 0.8467, 0.3669, 0.0095], ["Ta", 0.3511, 0.3309, 0.0474], ["O", 0.3632, 0.532, 0.4157], ["O", 0.1838, 0.0447, 0.8314], ["Y", 0.5003, 0.5709, 0.0398], ["Y", 0.7636, 0.5544, 0.3099], ["O", 0.1075, 0.7525, 0.699]]}, "run_times": ["r²SCAN and HSE06 on the channel's crystal in our DFT code (4 atoms): 11 s on 16 vCPUs (Intel Xeon).", "melt, quench and vibrations of the glass with PET-MAD, 6 runs (97 atoms): 1,615 to 3,636 s each on 4 vCPUs (AMD EPYC).", "r²SCAN relaxation of the glass in our DFT code, 6 runs (97 atoms): 122 to 611 s each on 16 vCPUs (AMD EPYC, Intel Xeon).", "levels of the glass in our DFT code, once with HSE06 and twice with dielectric-dependent PBE0, 6 runs (97 atoms): 213 to 469 s each on 16 vCPUs (AMD EPYC, Intel Xeon).", "melt and quench of the insulator on the channel with PET-MAD, 10 runs (285 atoms): 750 to 3,340 s each on 16 vCPUs (AMD EPYC, Intel Xeon).", "r²SCAN relaxation of the stack in our DFT code, 10 runs (375 atoms): 489 to 903 s each on 16 vCPUs (AMD EPYC, Intel Xeon)."]}